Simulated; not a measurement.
{"formula": "Gd2Mn3Sb4S12", "space_group": "P-1", "property": "band gap", "method": {"name": "HSE06, without phonons or spin–orbit coupling, but for the values that name the coupling", "program": "dft", "known_error": "In our tests on 44 magnetic insulators of 3d metals, HSE06 missed the measured gap, mostly an edge of absorption, by 0.7 eV on average, and was usually too wide."}, "notes": ["Whether the gap is direct is judged in the zone of the magnetic cell, which is twice as large as the crystal's primitive cell and folds its bands.", "That is with the moments along c, and is only an estimate, since a magnet's band edges may be other states in the two methods.", "The remaining notes are on the crystal's structure and ground state.", "A non-collinear magnetic order, of which none was calculated, may be lower.", "r²SCAN can choose the wrong magnetic order, or give one to a crystal that really has none."], "structure": {"cell": {"a": 3.862, "b": 10.185, "c": 12.117, "alpha": 93.62, "beta": 98.57, "gamma": 100.64}, "sites": [["Gd", "2i", 0.1138, 0.3468, 0.8625], ["Mn", "1a", 0, 0, 0], ["Mn", "2i", 0.2226, 0.9935, 0.3819], ["Sb", "2i", 0.2822, 0.7343, 0.8205], ["Sb", "2i", 0.4873, 0.3355, 0.5529], ["S", "2i", 0.0819, 0.4714, 0.6542], ["S", "2i", 0.1379, 0.0859, 0.1962], ["S", "2i", 0.1863, 0.8616, 0.544], ["S", "2i", 0.2685, 0.4446, 0.1008], ["S", "2i", 0.4173, 0.8174, 0.0249], ["S", "2i", 0.479, 0.198, 0.7136]], "relaxed_in": "r²SCAN", "starting_structure": "a measured one from the Crystallography Open Database"}, "values": {"band_gap_eV": 1.73, "gap_type": "indirect", "least_direct_gap_eV": 2.04, "band_gap_with_spin_orbit_eV": 1.7}, "ground_state": {"method": "r²SCAN", "program": "dft", "energy_above_hull_meV_per_atom": 14, "band_gap_eV": 1.23, "band_gap_with_spin_orbit_eV": 1.2, "magnetic_order": "antiferromagnetic"}, "notes_on_the_results": {"notes": ["The gap with spin–orbit coupling is HSE06's, less the 0.03 eV that the coupling takes from the gap in r²SCAN on this structure.", "The remaining notes are on the crystal's structure and ground state.", "The crystal's relaxation began in space group C2/m with 21 atoms in the primitive cell, and didn't keep that symmetry."]}, "run_times": {"this_property": ["HSE06 single point with band energies (42 atoms, 6 k-points, bands at 8 k-points, spin-polarised): 3.1 min on 32 vCPUs (AMD EPYC).", "PBEsol+U single point (42 atoms, 4 k-points, spin-polarised): 19 s on 4 vCPUs (AMD EPYC).", "HSE06 single point (42 atoms, 6 k-points, spin-polarised): 9.4 min on 32 vCPUs (AMD EPYC).", "Together these used 6.7 vCPU-hours."]}}